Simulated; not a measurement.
{"formula": "Mn2ZrS4", "space_group": "P4_122", "property": "refractive index and optical absorption", "method": {"name": "r²SCAN by independent particles, moved to HSE06's gap, without excitons, local fields, phonons or spin–orbit coupling", "program": "dft", "known_error": "We have no test on magnets, and in our tests on 54 other crystals with direct gaps over 1.2 eV, it missed the refractive index measured below the gap by 3% on average."}, "notes": ["In a magnet one shift for all transitions is crude, and those within an ion's own shell, which colour many such crystals, are missing.", "HSE06 can hold up moments and open a false gap in a compound that is really a metal, as many with one d electron or a mixed valence are.", "The onsets share the error of HSE06's gap. In our tests on eight chalcogenides of divalent manganese, HSE06 missed the measured gap by 0.3 eV on average, and was about 1 eV too narrow in the one oxide.", "The remaining notes are on the crystal's structure and ground state.", "r²SCAN can choose the wrong magnetic order, or give one to a crystal that really has none."], "caution": "Some of these results are doubtful; see the notes after them.", "structure": {"cell": {"a": 7.469, "c": 10.508}, "sites": [["Mn", "4a", 0, 0.2458, 0], ["Mn", "4c", 0.2497, 0.2497, 0.375], ["Zr", "4b", 0.5, 0.2336, 0], ["S", "8d", 0.0104, 0.2484, 0.7558], ["S", "8d", 0.2534, 0.4857, 0.9942]], "relaxed_in": "r²SCAN", "starting_structure": "a calculated one from the Alexandria database"}, "values": {"refractive_index_at_long_wavelengths": 2.74, "electronic_permittivity": 7.5, "refractive_index_at_589_nm": 3.18, "refractive_index_at_589_nm_by_polarisation": {"across c": 3.19, "along c": 3.16}, "birefringence_at_long_wavelengths": 0.014, "birefringence_at_589_nm": 0.035, "abbe_number": null, "onset_of_direct_absorption_at_1_per_μm_eV": 1.72, "onset_above_band_gap_eV": 0.54, "onset_of_direct_absorption_at_10_per_μm_eV": 2.61, "direct_absorption_at_589_nm_per_μm": 2.9, "efficiency_of_an_ideal_solar_cell_0.5_μm_thick_by_direct_absorption_percent": 18.6}, "ground_state": {"method": "r²SCAN", "program": "dft", "energy_above_hull_meV_per_atom": 21, "magnetic_order": "ferrimagnetic"}, "notes_on_the_results": {"notes": ["Every transition is moved up by 0.72 eV, which makes the least direct gap 1.48 eV, as in HSE06. The band gap in HSE06 is 1.18 eV, and without a phonon or the flip of a spin nothing is absorbed between the two.", "The transition across r²SCAN's least direct gap, at Γ, is weak: its Kane energy 2|p|²/m is 0.68 eV, as a mean over polarisations (0.64 across c and 0.74 along c). That is summed over the 3 transitions within about 0.03 eV of the lowest. The first transition at that point whose mean Kane energy is 1 eV or more lies 1.35 eV higher.", "Some polarisation reaches 1 per μm at 1.57 eV, and at 1.94 eV all of them do, a spread of 0.37 eV. By axis, it is first reached at 1.94 eV across c and 1.57 eV along c.", "Up to 8 eV, the mean ε₂, smoothed by 0.1 eV, has peaks of 8.4 at 3.8 eV, 7.2 at 6.1 eV and 7.4 at 7.2 eV.", "Light of 589 nm lies above the direct gap, so the index there is the real part of a complex one, which we haven't tested and which can change fast with the wavelength. The mean index rises by 0.2556 from 656 to 486 nm, for an Abbe number of 8.5, which doesn't count, since the crystal absorbs at or near those wavelengths.", "Sunlight (AM1.5G) offers 40.8 mA/cm² above the band gap of 1.18 eV, of which a film 500 nm thick on a mirror, with no reflection at its front, absorbs 23.1 by direct transitions. With only the radiative loss of a perfect absorber with that gap, a film's efficiency would be 18.6%.", "The remaining notes are on the crystal's structure and ground state.", "Without a U, the gap in r²SCAN of a compound with moments on an open d shell can be several times too narrow."]}, "run_times": {"this_property": ["HSE06 single point with band energies (28 atoms, 18 k-points, bands at 4 k-points, spin-polarised): 75 s on 32 vCPUs (AMD EPYC).", "r²SCAN single point with independent-particle optics (28 atoms, 64 k-points, 303 bands, k·p interpolation between the k-points, spin-polarised): 1.9 min on 16 vCPUs (AMD EPYC).", "r²SCAN single point with independent-particle optics (28 atoms, 64 k-points, 1 k-point for the optics, 100 empty bands, spin-polarised): 80 s on 16 vCPUs (AMD EPYC).", "Together these used 91 vCPU-minutes."]}}